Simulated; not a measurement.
{"material": "amorphous Al₅₇Si₃₁Ge₁₂ oxide", "family": "silicate glasses and oxynitrides", "design": {"base": "Al", "second": "Si", "second_percent": 31, "third": "Ge", "third_percent": 12, "fourth": null, "fourth_percent": 0, "nitrogen": 0}, "nominal_atomic_percent": {"Al": 20.99, "Ge": 4.42, "O": 63.17, "Si": 11.42}, "method": "One cell of this glass, which learned potentials quenched from the melt and DFT then relaxed. One cell's values scatter about the glass's. Springs kept the hot anions from pairing. So fast a quench leaves more disorder than a real glass has, and the composition may really crystallise or unmix. VASP then calculated the cells in r²SCAN+rVV10 at one k-point, without spin. A cell counts as relaxed if no force is over 0.15 eV/Å. A learned potential proposes how the ions follow a strain or a field, and directions in which it slides are pinned. That can leave one cell's modulus a fifth too high. The moduli are Voigt's averages, an upper bound. Neighbours are counted within 1.32 times the cation's usual distance to its three nearest anions, and their means are over the cations. The mean bond length averages each kind of bond's median. The formation energy is from the elements' crystals and molecules, whose runs had their own cutoff and k-meshes, with no correction. The electrons' responses are plain r²SCAN's. The spectrum is of independent electrons on a finer mesh, with the empty bands raised by HSE06's shift. Tauc's line is fitted where α is 30,000 to 200,000 per cm, and no gap is given where it ends well below the cells' lowest transitions. The index is at 633 nm, from ε∞ in a finite field, with that spectrum's dispersion.", "check_against_measurements": {"summary": "Against measurements on dense films and bulk glasses of oxides and oxynitrides, this method's mean error, and its root-mean-square error in a change, were: density 1% low and 5% (45 cases); Young's modulus 18% low and 21% (29 cases); index 1% high and 3% (34 cases); dielectric constant κ 3% low and 37% (76 cases); Tauc gap 13% low and 23% (31 cases, and 1 with no value). Over amorphous materials of all sorts, they were 1% high and 2% for 50 bond lengths, and 1% high and 13% for 53 coordination numbers. No formation energy or thermal conductivity was compared.", "properties": {"density": {"bar": "met", "least_change_taken_as_resolved": "12%"}, "Young's modulus": {"bar": "missed, with an error in a change of 21% (23% among films), against a bar of 11% and 64% for predicting no change", "least_change_taken_as_resolved": "26%"}, "refractive index": {"bar": "missed, with an error in a change of 4.1% among films, against a bar of 3.5% and 19% for predicting no change", "least_change_taken_as_resolved": "7%"}, "dielectric constant κ": {"bar": "missed, with an error in a change of 37% (45% among films), against a bar of 15% and 90% for predicting no change", "least_change_taken_as_resolved": "57%"}, "Tauc gap": {"bar": "missed, with an error in a change of 23%, against a bar of 9% and 39% for predicting no change", "least_change_taken_as_resolved": "26%"}, "mean bond length": {"bar": "missed, with an error in a change of 2.7% among films, against a bar of 2% and 22% for predicting no change", "least_change_taken_as_resolved": "4%"}, "mean coordination number": {"bar": "missed, with an error in a change of 13% (15% among films), against a bar of 10% and 69% for predicting no change", "least_change_taken_as_resolved": "17%"}}}, "atoms_in_the_cell": {"Al": 22, "Ge": 4, "O": 65, "Si": 12}, "density_g_per_cm3": 3.044, "youngs_modulus_gpa": 117.505, "mean_coordination": 4.368, "mean_bond_length_angstrom": 1.746, "formation_energy_ev_per_atom": -2.945, "static_dielectric_constant": 7.652, "refractive_index": 1.622, "tauc_gap_ev": 5.474, "bulk_modulus_gpa": 85.52, "shear_modulus_gpa": 46.225, "electronic_dielectric_constant": 2.593, "hse06_gap_between_levels_at_gamma_ev": 5.144, "failures": [], "structure_from_the_learned_potential": {"cubic_cell_side_angstrom": 10.745, "positions_angstrom": {"Al": [[4.707, 2.986, 5.566], [10.175, 3.51, 2.995], [3.879, 3.422, 10.149], [8.139, 8.456, 2.086], [8.998, 8.299, 10.135], [5.711, 8.778, 0.293], [7.276, 6.639, 3.965], [8.552, 9.696, 7.658], [4.731, 7.967, 5.563], [0.264, 10.632, 9.389], [0.411, 9.508, 1.776], [5.162, 0.074, 7.163], [6.069, 5.728, 6.247], [0.348, 0.655, 3.919], [9.406, 2.248, 8.507], [8.511, 4.617, 6.474], [7.179, 0.457, 1.349], [3.779, 10.552, 4.863], [2.949, 5.111, 6.26], [1.97, 7.518, 5.246], [4.498, 1.658, 2.212], [6.365, 10.562, 4.057]], "Ge": [[2.427, 8.724, 10.435], [7.05, 3.086, 3.122], [2.114, 9.497, 7.473], [3.5, 8.088, 2.552]], "O": [[2.193, 0.735, 4.463], [4.692, 0.306, 3.354], [9.189, 9.116, 6.127], [10.489, 3.038, 1.37], [8.461, 8.035, 3.904], [9.559, 9.703, 9.149], [10.125, 6.994, 10.012], [7.117, 5.469, 10.316], [6.914, 4.294, 1.891], [4.733, 0.787, 8.694], [4.682, 1.258, 5.93], [2.941, 3.283, 5.301], [2.432, 2.952, 9.345], [6.0, 10.639, 0.168], [1.074, 5.836, 1.063], [9.294, 5.26, 0.974], [8.668, 2.737, 3.489], [5.043, 8.432, 1.879], [3.397, 6.913, 6.138], [8.11, 3.184, 9.222], [7.974, 8.031, 8.513], [0.3, 4.564, 9.694], [8.651, 1.078, 0.921], [10.64, 9.632, 3.705], [10.436, 1.426, 10.004], [4.728, 4.58, 6.373], [1.279, 8.841, 6.142], [2.012, 4.817, 7.646], [9.693, 8.689, 1.309], [3.513, 4.629, 0.59], [5.83, 7.371, 6.987], [2.328, 8.325, 8.733], [0.961, 9.693, 10.702], [0.719, 2.568, 3.825], [10.142, 5.068, 3.685], [3.212, 2.594, 2.819], [3.266, 8.606, 4.279], [3.133, 7.207, 0.177], [0.078, 7.361, 4.679], [1.373, 0.151, 8.114], [4.215, 1.778, 0.398], [7.15, 5.003, 7.65], [7.471, 8.516, 0.395], [0.257, 0.576, 1.966], [9.991, 0.945, 5.183], [1.651, 5.674, 5.068], [6.297, 1.778, 2.138], [5.425, 3.698, 9.349], [8.482, 2.917, 6.348], [7.35, 0.784, 5.123], [6.605, 9.822, 7.626], [7.452, 6.686, 2.166], [5.465, 9.562, 5.176], [5.391, 8.211, 9.436], [3.713, 9.93, 10.647], [3.137, 6.375, 2.599], [0.121, 2.879, 7.837], [5.66, 6.809, 4.594], [7.559, 5.423, 5.207], [2.1, 8.913, 1.889], [10.029, 5.405, 6.349], [3.694, 9.806, 6.684], [7.29, 9.996, 2.638], [5.793, 3.272, 4.258], [8.775, 0.787, 7.491]], "Si": [[10.156, 1.577, 0.889], [9.786, 8.65, 4.737], [6.403, 8.256, 8.225], [2.691, 5.888, 1.075], [7.706, 5.431, 1.081], [2.301, 2.4, 4.109], [8.648, 1.381, 5.887], [0.023, 5.717, 4.983], [6.912, 4.274, 9.162], [4.602, 0.471, 10.223], [1.245, 3.775, 8.598], [10.578, 5.657, 0.009]]}}, "structure_relaxed_by_dft": {"cubic_cell_side_angstrom": 10.725, "positions_angstrom": {"Al": [[4.694, 2.984, 5.562], [10.156, 3.516, 2.978], [3.862, 3.39, 10.133], [8.125, 8.444, 2.079], [8.99, 8.286, 10.127], [5.699, 8.766, 0.291], [7.254, 6.635, 3.955], [8.535, 9.68, 7.652], [4.718, 7.961, 5.562], [0.268, 10.619, 9.365], [0.413, 9.498, 1.775], [5.159, 0.067, 7.131], [6.054, 5.722, 6.225], [0.35, 0.663, 3.915], [9.385, 2.242, 8.507], [8.492, 4.616, 6.468], [7.177, 0.465, 1.337], [3.765, 10.528, 4.846], [2.951, 5.107, 6.25], [1.963, 7.5, 5.23], [4.481, 1.645, 2.198], [6.351, 10.542, 4.04]], "Ge": [[2.425, 8.7, 10.437], [7.029, 3.085, 3.112], [2.115, 9.471, 7.456], [3.503, 8.061, 2.553]], "O": [[2.184, 0.734, 4.456], [4.675, 0.29, 3.334], [9.173, 9.102, 6.124], [10.501, 3.05, 1.359], [8.441, 8.028, 3.898], [9.538, 9.694, 9.144], [10.125, 6.987, 10.004], [7.088, 5.473, 10.286], [6.881, 4.289, 1.876], [4.713, 0.765, 8.663], [4.664, 1.255, 5.907], [2.932, 3.286, 5.295], [2.416, 2.92, 9.322], [6.011, 10.62, 0.15], [1.065, 5.801, 1.092], [9.265, 5.239, 0.969], [8.656, 2.733, 3.455], [5.048, 8.409, 1.881], [3.388, 6.904, 6.133], [8.091, 3.18, 9.214], [7.973, 8.008, 8.5], [0.301, 4.547, 9.68], [8.647, 1.096, 0.922], [10.623, 9.62, 3.692], [10.418, 1.435, 9.974], [4.719, 4.573, 6.367], [1.268, 8.817, 6.129], [2.016, 4.808, 7.636], [9.678, 8.68, 1.301], [3.5, 4.589, 0.604], [5.826, 7.357, 6.97], [2.341, 8.31, 8.728], [0.967, 9.697, 10.684], [0.712, 2.574, 3.816], [10.108, 5.064, 3.685], [3.206, 2.588, 2.81], [3.253, 8.596, 4.27], [3.119, 7.165, 0.182], [0.08, 7.35, 4.662], [1.369, 0.155, 8.085], [4.204, 1.766, 0.39], [7.127, 4.997, 7.635], [7.457, 8.491, 0.39], [0.268, 0.586, 1.966], [9.975, 0.95, 5.178], [1.647, 5.658, 5.062], [6.278, 1.772, 2.128], [5.405, 3.682, 9.333], [8.438, 2.921, 6.318], [7.335, 0.782, 5.104], [6.599, 9.8, 7.612], [7.442, 6.68, 2.164], [5.463, 9.542, 5.159], [5.382, 8.182, 9.421], [3.738, 9.886, 10.646], [3.134, 6.346, 2.613], [0.105, 2.883, 7.808], [5.637, 6.796, 4.585], [7.55, 5.425, 5.197], [2.097, 8.881, 1.872], [10.005, 5.414, 6.357], [3.696, 9.769, 6.658], [7.28, 9.983, 2.625], [5.787, 3.274, 4.262], [8.754, 0.794, 7.483]], "Si": [[10.155, 1.59, 0.884], [9.769, 8.643, 4.73], [6.4, 8.23, 8.213], [2.684, 5.853, 1.09], [7.676, 5.428, 1.073], [2.293, 2.403, 4.1], [8.627, 1.383, 5.877], [0.018, 5.709, 4.982], [6.889, 4.269, 9.144], [4.602, 0.459, 10.196], [1.239, 3.763, 8.576], [10.56, 5.64, 0.019]]}}, "run_times": ["melt and quench on the learned potential PET-MAD-S 1.6 (with VASP's single points, to correct its pressure), 6 runs (98 to 103 atoms): 4,988 to 10,825 s each on 4 vCPUs (AMD EPYC).", "r²SCAN+rVV10 relaxation in VASP, 6 runs (98 to 103 atoms): 311 to 520 s each on 16 vCPUs (AMD EPYC).", "r²SCAN response to a field in VASP, 4 runs (98 to 103 atoms): 432 to 952 s each on 16 vCPUs (AMD EPYC, Intel Xeon).", "r²SCAN+rVV10 force constants in VASP, 4 runs (98 to 103 atoms): 639 to 1,505 s each on 16 vCPUs (AMD EPYC).", "r²SCAN+rVV10 elastic constants in VASP, 6 runs (98 to 103 atoms): 835 to 2,206 s each on 16 vCPUs (AMD EPYC).", "HSE06 levels in VASP, 4 runs (98 to 103 atoms): 96 to 212 s each on 16 vCPUs (AMD EPYC).", "r²SCAN optical spectrum in VASP, 4 runs (98 to 103 atoms): 315 to 493 s each on 16 vCPUs (AMD EPYC, Intel Xeon)."]}